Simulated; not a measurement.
{"formula": "EuO", "space_group": "Fm-3m", "property": "an insulator's band gap by Slater's half-occupation idea, a semilocal stand-in for GW", "method": {"name": "the DFT-1/2 method, starting from the crystal as relaxed in r²SCAN", "program": "VASP 6.6.1; Quantum ESPRESSO 7.5 for the free atoms' tabulated potentials", "run_in": "PBEsol-1/2", "in_general": "Ferreira, Marques and Teles's method (2008) adds to PBEsol the change in an atom's potential on losing half an electron, cut off to give the widest gap. It is self-consistent, without spin–orbit coupling. Against Tran and Blaha's measured gaps (2017), ours average 0.3 eV too wide for 32 semiconductors (at worst 1.0), and too narrow for five wide-gap oxides (0.5), seven wide-gap halides (1.0), and copper(I) oxide and halides (0.9). Quantum ESPRESSO's atomic code gives that change in the potential, and VASP the levels. Our own scripts trim the change, add it to the PAW data, choose the shells and radii, and find the band edges.", "caveats": ["The method is poor for magnets. In our tests the gaps of Fe₂O₃, MnO and NiO lay 0.6, 1.6 and 3.3 eV under the measured ones, Cr₂O₃'s wasn't widened, and CoO's and EuO's stayed closed. Both spins have the same correction here, but Doumont, Tran and Blaha (2019) did little better on the first five with one that depends on the spin. It can also err the other way: ferromagnetic GdN got a least direct gap of 1.9 eV, for a measured optical gap of 0.9 (Trodahl et al., 2007).", "The ground state's runs didn't search the filling of the open d or f shell, so a state of lower energy, perhaps with a gap, may have been missed.", "Its base functional and its rule for d shells were kept here partly because the alternatives overshot measured gaps further, and this crystal may have been among those compared."]}, "notes": ["The method is poor for magnets. In our tests the gaps of Fe₂O₃, MnO and NiO lay 0.6, 1.6 and 3.3 eV under the measured ones, Cr₂O₃'s wasn't widened, and CoO's and EuO's stayed closed. Both spins have the same correction here, but Doumont, Tran and Blaha (2019) did little better on the first five with one that depends on the spin. It can also err the other way: ferromagnetic GdN got a least direct gap of 1.9 eV, for a measured optical gap of 0.9 (Trodahl et al., 2007)."], "caution": "Some of these results are doubtful; see the notes after them.", "values": {"band_gap_in_PBEsol-1/2_in_eV": 0, "excess_of_the_least_direct_gap_over_the_band_gap_in_PBEsol-1/2_in_eV": null}, "structure": {"cell": {"a": 5.047}, "sites": [["Eu", "4a", 0, 0, 0], ["O", "4b", 0.5, 0.5, 0.5]], "relaxed_in": "r²SCAN", "starting_structure": "a measured one from the Crystallography Open Database"}, "notes_on_the_results": {"notes": ["Band gap in PBEsol-1/2, by VASP, on the structure and in the magnetic order that r²SCAN gave: none, as the valence and conduction bands overlap, by at least 0.12 eV.", "In plain PBEsol, the valence top's projection on the atoms' orbitals is 92% Eu f. Half an electron was taken from Eu 4f.", "The radius was scanned on a coarser k-mesh, where plain PBEsol gives no gap, and its bands overlap by at least 0.58 eV. With Eu 4f's potential cut off at any of 10 radii from 0.43 to 2.81 Å, there is no gap.", "With the correction, the projection is 89% Eu f and 11% O p at the valence top, and 93% Eu f at the conduction bottom. Both edges have much Eu f in them. The correction lowers all of a shell's orbitals alike, so the method is unreliable for such a gap.", "Band gap in r²SCAN itself, by our DFT code in the ground state: none, as the valence and conduction bands overlap, by at least 0.29 eV.", "Moments within atomic spheres in PBEsol-1/2: Eu 6.69 μB (r²SCAN has 6.65)."], "on_the_method": {"caveats": ["With the correction, the projection is 89% Eu f and 11% O p at the valence top, and 93% Eu f at the conduction bottom. Both edges have much Eu f in them. The correction lowers all of a shell's orbitals alike, so the method is unreliable for such a gap."]}}, "run_times": {"this_calculation": ["VASP, PBEsol-1/2 ground state and band-edge search, with the coarser runs that choose the correction (2 atoms, 9×9×9 k-mesh, spin-polarised): 3.0 min on 16 vCPUs (AMD EPYC)."]}}